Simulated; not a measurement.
{"formula": "Bi4As2S3", "space_group": "P-3m1", "property": "infrared spectrum", "method": {"name": "r²SCAN+rVV10, from the harmonic vibrations at Γ and the Born charges, with the response to a field in r²SCAN", "program": "dft", "known_error": "In our tests of r²SCAN on 200 measured infrared and Raman lines of 41 crystals, half of the frequencies were within 1.6% and nine in ten within 7%, soft ones worst, but no intensity was compared with a measurement."}, "notes": ["By symmetry, the optical modes are 4A1g + 4Eg, seen in Raman spectra alone; and 4A2u + 4Eu, seen in infrared spectra alone.", "Only a few kinds of bond are examined in naming a mode's motion, so it may also stretch others.", "The lines are at their harmonic, transverse frequencies, and a negative one is imaginary. Stability away from Γ wasn't calculated. Intensities are areas, averaged over directions and for a mole of the formula as it's written. A relative one has the largest as 100, and is null where symmetry forbids the line. Brackets give the direction of the field that is absorbed. Only the main shares of the kinetic energy are given.", "The remaining notes are on the crystal's structure and ground state.", "Without spin–orbit coupling, the gap in r²SCAN+rVV10 of a compound of Pb, Bi or Po can be far wider than the real one, as it is in PbTe and Bi₂Te₃.", "With spin–orbit coupling a gap in r²SCAN+rVV10 is usually too narrow, so it needn't be nearer the real one than the gap without."], "caution": "Some of these results are doubtful; see the notes after them.", "values": {"infrared_active_lines": 8, "strongest_line_cm-1": null, "its_intensity_km_per_mol": null, "total_intensity_km_per_mol": 13158, "highest_polar_longitudinal_frequency_cm-1": 242, "lines": [{"frequency_cm-1": -3, "symmetry": "Eu (⊥ c)", "relative_intensity": 100, "raman_active": false, "kinetic_energy": "Bi 41%, As 33%, S 26%", "motion": "stretches Bi–As and Bi–S"}, {"frequency_cm-1": 18, "symmetry": "Eg", "relative_intensity": null, "raman_active": true, "kinetic_energy": "Bi 93%"}, {"frequency_cm-1": 48, "symmetry": "A1g", "relative_intensity": null, "raman_active": true, "kinetic_energy": "Bi 81%"}, {"frequency_cm-1": 55, "symmetry": "Eg", "relative_intensity": null, "raman_active": true, "kinetic_energy": "Bi 90%"}, {"frequency_cm-1": 61, "symmetry": "Eu (⊥ c)", "relative_intensity": 46, "raman_active": false, "kinetic_energy": "Bi 75%, S 20%"}, {"frequency_cm-1": 78, "symmetry": "A2u (∥ c)", "relative_intensity": 0, "raman_active": false, "kinetic_energy": "Bi 85%"}, {"frequency_cm-1": 100, "symmetry": "A1g", "relative_intensity": null, "raman_active": true, "kinetic_energy": "Bi 86%"}, {"frequency_cm-1": 125, "symmetry": "Eg", "relative_intensity": null, "raman_active": true, "kinetic_energy": "As 74%", "motion": "stretches Bi–As"}, {"frequency_cm-1": 164, "symmetry": "A2u (∥ c)", "relative_intensity": 7, "raman_active": false, "kinetic_energy": "As 66%, Bi 25%", "motion": "stretches Bi–As"}, {"frequency_cm-1": 172, "symmetry": "Eu (⊥ c)", "relative_intensity": 2, "raman_active": false, "kinetic_energy": "S 67%, As 32%", "motion": "stretches Bi–S"}, {"frequency_cm-1": 186, "symmetry": "A1g", "relative_intensity": null, "raman_active": true, "kinetic_energy": "As 78%, Bi 22%", "motion": "stretches Bi–As"}, {"frequency_cm-1": 191, "symmetry": "Eu (⊥ c)", "relative_intensity": 14, "raman_active": false, "kinetic_energy": "S 78%, As 16%", "motion": "stretches Bi–S"}, {"frequency_cm-1": 202, "symmetry": "Eg", "relative_intensity": null, "raman_active": true, "kinetic_energy": "S 81%", "motion": "stretches Bi–S"}, {"frequency_cm-1": 213, "symmetry": "A2u (∥ c)", "relative_intensity": 5, "raman_active": false, "kinetic_energy": "S 83%, As 16%", "motion": "stretches Bi–S"}, {"frequency_cm-1": 242, "symmetry": "A2u (∥ c)", "relative_intensity": 0, "raman_active": false, "kinetic_energy": "S 88%", "motion": "stretches Bi–S"}, {"frequency_cm-1": 245, "symmetry": "A1g", "relative_intensity": null, "raman_active": true, "kinetic_energy": "S 88%", "motion": "stretches Bi–S"}]}, "structure": {"cell": {"a": 4.109, "c": 16.239}, "sites": [["Bi", "2c", 0, 0, 0.3339], ["Bi", "2d", "1/3", "2/3", 0.1126], ["As", "2d", "1/3", "2/3", 0.7887], ["S", "1a", 0, 0, 0], ["S", "2d", "1/3", "2/3", 0.4179]], "relaxed_in": "r²SCAN+rVV10", "starting_structure": "a calculated one from the Alexandria database"}, "ground_state": {"method": "r²SCAN+rVV10", "program": "dft", "energy_above_hull_meV_per_atom": 60, "magnetic_order": "none"}, "notes_on_the_results": {"notes": ["The mode at 3i cm⁻¹ would give the strongest line if its frequency were real.", "The Born charges, as means over directions and each element's atoms, are 6.32 for Bi, −4.92 for As and −5.15 for S. A line's dipole needn't follow from the mean Born charges, since their principal values run from 2.91 to 8.50 for Bi, from −6.11 to −2.54 for As and from −7.28 to −1.57 for S.", "The lowest vibration at Γ, at 3i cm⁻¹, is too near zero to tell whether the crystal would distort.", "Spin–orbit coupling closes the gap in r²SCAN+rVV10, so these values, which leave it out, may be far off.", "The remaining notes are on the crystal's structure and ground state.", "The crystal's relaxation moved far from the starting structure."]}, "run_times": {"this_property": ["r²SCAN+rVV10 finite-difference Γ-point phonons with their ground state, 2 runs (9 atoms): 52 s (144 k-points) and 1.7 min (441 k-points) on 16 vCPUs (AMD EPYC).", "r²SCAN DFPT permittivity and Born charges with their ground state (9 atoms, 144 k-points, 972-point k-mesh for the density and further k-points of its own for the field's response): 2.9 min on 16 vCPUs (AMD EPYC).", "Together these used 87 vCPU-minutes."]}}